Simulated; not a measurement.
{"formula": "VCoP", "space_group": "P2_1/m", "property": "relaxed structure and formation energy", "method": {"name": "r²SCAN", "program": "dft", "known_error": "On magnetic metals in our tests, it missed measured formation enthalpies by 0.08 eV per atom and volumes by 2% on average. Its competing phases and elements may have used any of our builds. Put on one zero, their energies agreed within 0.13 meV per atom in nine of ten, but about one magnetic run in fifty ended in another state."}, "notes": ["A learned potential took the relaxation's first steps, and DFT finished it. No distortion of lower symmetry was looked for, except any that an order of spins or orbitals brings, so the crystal may be unstable against one.", "The hull is built from a list of measured and predicted phases of these elements, in the same method. Most of those were relaxed by a learned potential and then loosely by DFT, which in a few left the potential's cell as it was.", "In our tests the cohesive energies of 22 transition metals missed by 0.4 eV per atom on average, and a compound carries its elements' errors in proportion.", "A label such as V1 counts that element's sites, in the structure's order.", "The formation energy is relative to bcc V, ferromagnetic fcc Co (lower in r²SCAN than its usual form) and black P (measured enthalpies usually start from red P or else from white P, which lies higher).", "r²SCAN puts the magnetic metals Cr, Fe and Co too low in energy beside many of their compounds, so one that has been made can seem unstable, most of all where that element is among its competing phases. In our tests, the formation energies of CoSb, Co₂P, Zr₂Co, HfCo₂, FeGe, FeSi and Cr₃Si lay about 0.1 to 0.2 eV per atom above measured ones, but those of Pt's alloys with Cr or Fe (CrPt₃, FePt, FePt₃ and Fe₃Pt) lay about as far below.", "r²SCAN can give a metal moments that are too large, or that the real one lacks, and can choose the wrong order."], "caution": "Some of these results are doubtful; see the notes after them.", "structure": {"cell": {"a": 5.795, "b": 3.55, "c": 9.946, "beta": 90.28}, "sites": [["V", "2e", 0.0251, 0.25, 0.2125], ["V", "2e", 0.5301, 0.25, 0.118], ["V", "2e", 0.6502, 0.25, 0.4191], ["Co", "2e", 0.0099, 0.25, 0.5889], ["Co", "2e", 0.141, 0.25, 0.9596], ["Co", "2e", 0.6363, 0.25, 0.7077], ["P", "2e", 0.2402, 0.25, 0.4149], ["P", "2e", 0.2671, 0.25, 0.7499], ["P", "2e", 0.7636, 0.25, 0.9168]], "relaxed_in": "r²SCAN", "before_relaxation": {"source": "a calculated one from the Alexandria database", "space_group": "P2_1/m", "cell": {"a": 5.848, "b": 3.52, "c": 10.039, "beta": 90.36}, "sites": [["V", "2e", 0.0281, 0.25, 0.2126], ["V", "2e", 0.5331, 0.25, 0.116], ["V", "2e", 0.648, 0.25, 0.4198], ["Co", "2e", 0.0122, 0.25, 0.5885], ["Co", "2e", 0.1423, 0.25, 0.9594], ["Co", "2e", 0.6341, 0.25, 0.7071], ["P", "2e", 0.2386, 0.25, 0.4132], ["P", "2e", 0.2672, 0.25, 0.7501], ["P", "2e", 0.7617, 0.25, 0.9165]]}}, "values": {"formation_energy_eV_per_atom": -0.821, "energy_above_hull_meV_per_atom": 18, "cohesive_energy_eV_per_atom": 5.08, "band_gap_eV": 0.0, "states_at_fermi_level_per_eV_per_atom": 0.12, "unenhanced_sommerfeld_coefficient_mJ_per_K2_per_mol_of_atoms": 0.29, "density_g_per_cm3": 6.86, "volume_Å3_per_atom": 11.37, "magnetic_order": "antiferromagnetic", "kind_of_order_is_decided_in_this_method": true, "net_moment_μB_per_formula_unit": 0.0, "dimensions_of_bonding": 3, "is_polar": false, "nearest_neighbours_Å": {"Co–P": 2.18, "V–P": 2.36}, "neighbours": {"V1": "5 P (1 at 2.36, 2 at 2.48 and 2 at 2.51 Å), 7 Co at 2.61 to 2.76 Å and 3 V (1 at 3.00, 1 at 3.01 and 1 at 3.08 Å) [1 more P at 3.30 Å]", "V2": "5 P (1 at 2.42, 2 at 2.48 and 2 at 2.50 Å), 5 Co (2 at 2.67, 2 at 2.72 and 1 at 2.74 Å) and 5 V at 2.96 to 3.08 Å", "V3": "5 P (1 at 2.38, 2 at 2.49 and 2 at 2.50 Å), 6 Co at 2.65 to 2.87 Å and 4 V (2 at 2.97, 1 at 3.00 and 1 at 3.07 Å)", "Co1": "4 P (1 at 2.18, 1 at 2.19 and 2 at 2.29 Å), 3 Co (1 at 2.47 and 2 at 2.51 Å) and 5 V (2 at 2.65, 2 at 2.66 and 1 at 2.68 Å) [CoP₄ tetrahedron, angles 99 to 116°]", "Co2": "4 P (1 at 2.21 and 3 at 2.23 Å), 2 Co at 2.55 Å and 6 V at 2.61 to 2.74 Å [CoP₄ tetrahedron, angles 99 to 116°]", "Co3": "4 P (1 at 2.18, 1 at 2.20 and 2 at 2.27 Å), 1 Co at 2.47 Å and 7 V at 2.67 to 2.87 Å [CoP₄ tetrahedron, angles 98 to 115°]", "P1": "5 Co (1 at 2.19, 2 at 2.27 and 2 at 2.29 Å) and 4 V (1 at 2.36, 1 at 2.38 and 2 at 2.50 Å)", "P2": "3 Co (2 at 2.18 and 1 at 2.21 Å) and 6 V (2 at 2.48, 2 at 2.49 and 2 at 2.50 Å) [PCo₃V₆ tricapped trigonal prism]", "P3": "4 Co (1 at 2.20 and 3 at 2.23 Å) and 5 V (1 at 2.42, 2 at 2.48 and 2 at 2.51 Å)"}, "lowest_mixture_of_other_formulas": [{"formula": "V2Co12P7", "space_group": "P-6", "share_of_atoms": 0.5, "formation_energy_eV_per_atom": -0.546, "structure_is_by_analogy": true}, {"formula": "V12P7", "space_group": "P-6", "share_of_atoms": 0.452, "formation_energy_eV_per_atom": -0.916, "structure_is_from": "the Materials Project"}, {"formula": "Co", "share_of_atoms": 0.048}], "energy_above_that_mixture_meV_per_atom": -133}, "notes_on_the_results": {"notes": ["The states at the Fermi level are averaged over about 0.1 eV. Its bands overlap so little that this average may be what gives it most of them, so they and the Sommerfeld coefficient are only rough.", "Through its 5 P, V1 shares edges with 5 V and 7 Co, and corners with 11 V (V–P–V 123 to 140°) and 5 Co. Through its 5 P, V2 shares edges with 7 V and 5 Co, and corners with 8 V (V–P–V 134 to 140°) and 8 Co. Through its 5 P, V3 shares edges with 6 V and 6 Co, and corners with 7 V (V–P–V 123 to 140°) and 9 Co. Through its 4 P, Co1 shares edges with 5 V and 3 Co, and corners with 8 V and 8 Co (Co–P–Co 102 to 143°). Through its 4 P, Co2 shares edges with 6 V and 2 Co, and corners with 9 V and 7 Co (Co–P–Co 106 to 127°). Through its 4 P, Co3 shares edges with 7 V and 1 Co, and corners with 5 V and 11 Co (Co–P–Co 103 to 143°).", "The crystal lies 18 meV per atom above another structure of this formula, one from the Materials Project in space group Pnma. That structure has a formation energy of −0.838 eV per atom and 11.4 Å³ per atom, and is listed with 12 atoms in its primitive cell. On its own mesh of k-points, that structure's gap is zero in r²SCAN (a full calculation may find another magnetic order, and a gap that differs by about 1 eV). The Materials Project or the COD lists a sample in that space group.", "It has no gap, as the valence and conduction bands overlap, by at least 0.13 eV.", "Its bands, in r²SCAN, touch or overlap only slightly, and that functional can close a real gap."]}, "run_times": {"relaxation_and_ground_state": ["The learned potential PET-OMat, first guess at the structure, which DFT may not use (18 atoms): 10 s on 4 vCPUs (AMD EPYC).", "r²SCAN single point (18 atoms, 48 k-points, spin-polarised): 60 s on 4 vCPUs (Intel Xeon).", "r²SCAN single point, 51 runs: from 9 s (18 atoms, 160 k-points, spin-polarised, light settings) to 1.8 min (36 atoms, 220 k-points, spin-polarised) on 16 vCPUs, summing to 34 min.", "r²SCAN relaxation, 4 runs (spin-polarised, 5 steps): from 51 s (18 atoms, 192 k-points) to 3.6 min (36 atoms, 96 k-points) on 16 vCPUs (Intel Xeon), summing to 6.5 min.", "r²SCAN single point with band energies, 3 runs (36 atoms, 220 k-points, spin-polarised): from 1.9 min (bands at 25 k-points) to 4.9 min (bands at 176 k-points) on 16 vCPUs (Intel Xeon), summing to 9.3 min.", "Together these used 13 vCPU-hours."]}}